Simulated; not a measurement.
{"formula": "CuAl3As2Se2", "space_group": "P-4m2", "property": "point defect", "of": {"defect": "Mg on Cu's site"}, "method": {"name": "HSE06 supercell at one k-point, with the atoms held where r²SCAN left them after a search in PBEsol, and corrected for its size", "program": "VASP 6.6.1, with our DFT code for the band gap and the permittivities, and pydefect 0.10.1 for the correction", "known_error": "Twenty donors' levels were 0.13 eV from measured ones on average, but the eight deeper than 0.1 eV were 0.3 off and the worst 1.2."}, "notes": ["Charges from +1 to −1 were calculated, in a supercell of 64 atoms whose images lie 11.2 Å apart. There, at one mean-value k-point, away from Γ, VASP relaxed eleven defect structures with PBEsol, and then, with r²SCAN, the best at each charge that the defect held. A relaxation stops, often at its first step in the second functional, once it is predicted to gain under 4 meV more in the first or 8 meV in the second, and that gain is counted. One that runs out of steps may have up to 50 meV left. The size correction (after Kumagai and Oba) uses a static permittivity of 9.4 to 9.7 by axis.", "Only the nearest neighbours are listed, so longer bonds may be left out.", "A shallow level's depth isn't the hybrid's own, since the model takes its mass and permittivity from the study in r²SCAN.", "The remaining notes are on the crystal's structure and ground state.", "r²SCAN puts Cu's and Ag's filled d levels too high, so such a compound's gap is typically 0.6 to 1.1 eV too narrow, and can close."], "caution": "Some of these results are doubtful; see the notes after them.", "values": {"host_band_gap_eV": 2.03, "stable_charges": [1, 0], "transition_levels": [{"charges": "+1/0", "above_valence_band_eV": 1.98, "below_conduction_band_eV": 0.05, "kind": "shallow donor"}]}, "structure": {"cell": {"a": 3.972, "c": 11.271}, "sites": [["Cu", "1a", 0, 0, 0], ["Al", "1d", 0, 0, 0.5], ["Al", "2f", 0.5, 0.5, 0.2469], ["As", "2g", 0, 0.5, 0.3728], ["Se", "2g", 0, 0.5, 0.8779]], "relaxed_in": "r²SCAN", "starting_structure": "a calculated one, made by putting other elements into a structure from the Materials Project or the Crystallography Open Database and relaxing it with the learned potential PET-OMat"}, "ground_state": {"method": "r²SCAN", "program": "our DFT code", "energy_above_hull_meV_per_atom": 10, "magnetic_order": "none"}, "notes_on_the_results": {"notes": ["VASP then ran HSE06 on three of the defect's structures and on the perfect cell, with the atoms held. Those are the states that were stable in r²SCAN or might become so, and the hybrid hasn't tested any other charge. The valence-band top is the perfect cell's highest level, moved by r²SCAN's step from its k-point to the true top, and the gap of 2.0 eV is HSE06's by our DFT code.", "As the Fermi level rises through the gap, the defect's charge goes from +1 to 0. (+1/0) is shallow: no deeper state of its electron was found, and a hydrogen-like model with a calculated band mass of 0.35 free-electron masses binds it by roughly 0.051 eV. No negative state was found to be stable in the gap (though the crossing (+1/−1) lies only 0.22 eV inside the conduction band).", "Counting from the valence-band top, the study from r²SCAN's energies, in the same gap, has (+1/0) shallow, about 0.051 eV from the conduction-band bottom by a hydrogen-like model.", "At a charge of +1, it has 4 Se at 2.52 Å, where Cu had 4 Se at 2.42 Å.", "In HSE06 some of the charge is in a band at a charge of 0, so that state is left out.", "At a charge of −1 the extra electrons spread widely from each of the search's usual starting structures that settled in PBEsol, whose conduction band lies too low. So four distorted starting structures were relaxed again at a k-point where that band lies 0.40 eV higher. The lowest structure that kept those electrons localised was relaxed in r²SCAN at the usual k-point, and kept them there too.", "These further numbers aren't settled. A state at a charge of 0 isn't counted, since some of the charge is in a band. If it is counted, then by HSE06's own states, at +1, 0 and −1, (+1/0) lies 0.04 eV inside the conduction band. The energy of so spread an electron depends on the cell. At its one k-point, the perfect crystal's lowest empty level lies 0.36 eV above the conduction-band bottom, and the electron gains up to 0.09 eV by exchange with itself."]}, "run_times": {"this_property": ["Our DFT code, r²SCAN single point (8 atoms, 50 k-points): 8 s on 4 vCPUs (AMD EPYC).", "Our DFT code, HSE06 single point with band energies (8 atoms, 147 k-points, bands at 3 k-points): 88 s on 16 vCPUs (AMD EPYC).", "Our DFT code, r²SCAN single point with band energies (8 atoms, 150 k-points, bands at 4 k-points): 13 s on 4 vCPUs (AMD EPYC).", "Our DFT code, r²SCAN DFPT Γ-point phonons, permittivity and Born charges with their ground state (8 atoms, 128 k-points, further k-points of its own for the field's response): 41 s on 16 vCPUs (AMD EPYC).", "pydefect, finite-size charge corrections, 13 runs: 2 to 3 s each on 4 vCPUs (AMD EPYC), summing to 29 s.", "Its runs, timed or not, include those on the perfect crystal, and the semilocal search for the defect's structures."]}}